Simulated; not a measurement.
{"formula": "La2MnZrS6", "space_group": "P2_1/c", "property": "vacancy", "of": {"defect": "Mn vacancy", "charge": 0}, "method": {"name": "r²SCAN supercell, relaxed in a fixed cell", "program": "dft", "known_error": "In 25 pure metals the vacancy's energy was 0.3 eV from the measured one on average and up to 1.1 eV off, and five vacancies other than O's in compounds with a gap were 0.2 to 1.1 eV too low; no alloy or metallic compound was checked, and of magnetic compounds only two oxides, whose O vacancies were 0.3 and 0.9 eV too high."}, "notes": ["It is in an antiferromagnetic supercell of 80 atoms that repeats every 13.1 Å.", "In the compound the chemical potential of Mn is at most its element's, and wherever it is lower, the vacancy costs less by as much.", "Only the neutral defect was calculated, though in a crystal with a gap a charged one may cost less.", "The remaining notes are on the crystal's structure and ground state.", "r²SCAN can choose the wrong magnetic order, or give one to a crystal that really has none."], "caution": "The crystal's structure or ground state is in some doubt; see the notes after the results.", "structure": {"cell": {"a": 6.564, "b": 7.227, "c": 11.515, "beta": 123.81}, "sites": [["La", "4e", 0.2122, 0.0958, 0.7467], ["Mn", "2a", 0, 0, 0], ["Zr", "2d", 0.5, 0, 0.5], ["S", "4e", 0.1252, 0.1863, 0.4435], ["S", "4e", 0.2632, 0.6914, 0.4418], ["S", "4e", 0.3657, 0.0314, 0.2472]], "relaxed_in": "r²SCAN", "starting_structure": "a calculated one from the Alexandria database"}, "values": {"formation_energy_with_its_atom_put_in_its_element_eV": 3.17, "the_same_with_no_atom_moved_eV": 3.79, "element_as": "antiferromagnetic δ-Mn (space group Im-3m, lower in r²SCAN than its usual form)", "change_of_net_moment_muB": 5.0}, "ground_state": {"method": "r²SCAN", "program": "dft", "energy_above_hull_meV_per_atom": 15, "magnetic_order": "antiferromagnetic"}, "notes_on_the_results": {"notes": ["A magnetic order or a slight distortion makes its Mn atoms unlike, and this is the cheapest that was calculated. In the unrelaxed cell, electrons or holes crowd the bands, for which our own rough estimate has taken 0.40 eV off. Without such corrections, relaxing gains 1.01 eV.", "Relaxing moves the nearest atoms: 6 S by between 0.02 Å inwards and 0.11 Å outwards.", "The crystal's gap in r²SCAN is 1.45 eV, and the vacancy leaves 2.0 empty states about 0.2 eV above the valence band.", "One Mn lies 9.6 Å away, about as far as the supercell reaches, yet its bond to one S, which is 7.4 Å from the defect, goes from 2.58 to 2.40 Å. So the distortion may be that of the defect and its copies together, and a lone one's may differ. A learned potential (PET-OMat) gave DFT its first guesses, and found no other low minimum by pushing the atoms around this vacancy. 14 further starting structures for DFT had a new bond between two of the vacancy's anions, or one anion moved into the empty site. Those gave no clearly lower form. Also relaxed: another Mn from its first guess, at the same energy (its largest move is S's 0.19 Å); Mn from a starting structure with bonded anions, 1.09 eV higher (its largest move is S's 0.92 Å and its shortest new contact is S–S at 2.10 Å); another Mn from a starting structure with bonded anions, 1.09 eV higher (its largest move is S's 0.92 Å and its shortest new contact is S–S at 2.10 Å); another Mn from a starting structure with bonded anions, 1.17 eV higher; Mn from a starting structure with bonded anions, 1.17 eV higher; another Mn from a starting structure with an anion in the empty site, 1.27 eV higher; Mn from a starting structure with an anion in the empty site, 1.27 eV higher; another Mn from a starting structure with bonded anions, 1.32 eV higher; Mn from a starting structure with bonded anions, 1.32 eV higher.", "The remaining notes are on the crystal's structure and ground state.", "Without a U, the gap in r²SCAN of a compound with moments on an open d shell can be several times too narrow."]}, "run_times": {"this_property": ["The learned potential PET-OMat, relaxations of a supercell with a vacancy (79 atoms, 2 defect positions): 61 s on 16 vCPUs (AMD EPYC).", "r²SCAN relaxation in a fixed cell, 17 runs (4 k-points, spin-polarised): from 62 s (79 atoms, 7 steps) to 7.3 min (79 atoms, 13 steps) on 16 vCPUs, summing to 53 min.", "r²SCAN single point, 6 runs (spin-polarised): from 11 s (40 atoms, 8 k-points) to 67 s (79 atoms, 2×2×2 k-mesh) on 16 vCPUs, summing to 4.0 min.", "Together these used 16 vCPU-hours.", "Its runs, timed or not, include those on the perfect crystal, but not any shared ones behind its element's energy."]}}